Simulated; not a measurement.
{"formula": "KF", "space_group": "Fm-3m", "property": "relaxed structure and ground state", "method": {"name": "LAK", "program": "VASP 6.6.1", "in_general": "The crystal is relaxed with density functional theory in VASP, a plane-wave PAW code, using LAK, a meta-GGA functional, with spin. DFT starts from a learned potential's guess (PET-MAD or PET-OMat) where that lies near the starting structure, and from the starting structure too where the guess goes far. A few collinear magnetic orders are tried wherever a moment survives, and the relaxation keeps the starting symmetry unless such an order lowers it. All this is at 0 K, for perfectly ordered crystals, without zero-point energy, spin–orbit coupling, a Hubbard U or long-range dispersion forces. VASP gives the energies, forces and stresses, and our own optimiser moves the atoms and the cell, with the stress corrected for the finite cutoff."}, "values": {"volume_Å3_per_atom": 18.36, "density_g_per_cm3": 2.63, "formation_energy_eV_per_atom": -3.032, "band_gap_eV": 6.74, "least_direct_gap_eV": 6.74, "magnetic_order": "none"}, "structure": {"cell": {"a": 5.276}, "sites": [["K", "4a", 0, 0, 0], ["F", "4b", 0.5, 0.5, 0.5]], "relaxed_in": "LAK", "starting_structure": "a measured one from the Crystallography Open Database", "before_relaxation": {"space_group": "Fm-3m", "cell": {"a": 5.347}, "sites": [["K", "4a", 0, 0, 0], ["F", "4b", 0.5, 0.5, 0.5]]}}, "measured": ["Measured at an unlisted temperature: a = 5.347 Å (Wyckoff, Crystal Structures, volume 1, 1963; COD 9008652). The relaxed volume is 3.9% smaller."], "notes_on_the_results": {"notes": ["Relaxed KF: space group Fm-3m, 2 atoms in the primitive cell, 18.36 Å³ per atom, 2.63 g/cm³", "Neighbours: K has 6 F at 2.64 Å [KF₆ octahedron]. F has 6 K at 2.64 Å. The shortest K–K distance is 3.73 Å.", "Formation energy: −3.032 eV per atom, from bcc K (space group Im-3m) and F₂ molecules.", "Magnetism: no moments survive from a start with parallel spins.", "Band gap (LAK): 6.74 eV, direct, at Γ."]}, "run_times": {"this_calculation": ["VASP, LAK single point, 2 runs (2 atoms): 14 s (5×5×5 k-mesh, spin-polarised, light settings) and 14 s (8×8×8 k-mesh) on 4 vCPUs (AMD EPYC).", "The learned potential PET-OMat, finite-difference Hessian to precondition DFT's relaxation (2 atoms): 10 s on 4 vCPUs (AMD EPYC).", "VASP, LAK relaxation (2 atoms, 5×5×5 k-mesh, 3 steps): 29 s on 4 vCPUs (AMD EPYC).", "VASP, LAK single point with band energies (2 atoms, 6×6×6 k-mesh, bands at 70 k-points): 33 s on 4 vCPUs (AMD EPYC).", "Together these used 6.7 vCPU-minutes."]}}